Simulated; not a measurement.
{"subject": "A step of wet etching: the Si–N bond of Si(OH)₃–NHSiH₃, attacked in water by OH⁻, with 2 further water molecules", "context": "The cluster is a free molecule that stands for one site of silicon nitride, with no lattice to hold it. The etchant is met in TMAH, KOH and ammonia baths. Clusters and etchants are crossed systematically, so this needn't be a workable etch, and one step's rate isn't a film's etch rate.", "cluster_smiles": "O[Si:1](O)(O)[NH:2][SiH3]", "etchant_smiles": "[OH-:3]", "numbered_atoms": "1 is the centre, 2 leaves it, and 3 or an atom like it attacks. Protons on N, O, S and halogens are free to move, so the names are of the starting forms.", "total_charge": -1, "method": {"search": "A learned potential (OrbMol-v2), with a correction for the solvent that we fitted to DFT, searched at random for the complexes, intermediates and saddles, with protons passing directly or by way of the other molecules. It kept only paths on which the named etchant breaks the named bond, though a water may bind the centre too, and which leave the cluster's other bonds whole. So an attack by another of the molecules, on another bond or on a capping group may be faster. Most of that search ran on a quicker network that we taught to copy the potential, which then refined the lowest. All structures are closed shells, so no path by way of radicals, or of the solid's own electrons and holes, was searched.", "structures_and_vibrations": "B3LYP-D4 in PySCF, in a C-PCM continuum of water with SMD's radii (but at least 2 Å for metals), then converged the lowest candidates, followed each saddle downhill to both its ends by relaxations in short steps, and gave the vibrations, by differences of its forces. Its basis is def2-SVP on H to F, and def2-TZVP on heavier atoms without the main groups' f functions, with diffuse functions on N, chalcogens and halogens. Every structure, vibration and energy here is from DFT or beyond. ", "energies": "Final energies are single points by PySCF, in the def2-TZVPD basis with density fitting, in SMD's continuum of water at 25 °C, with SMD18's radii for Br and I and at least 2 Å for each metal. Elements past Kr have def2's scalar-relativistic core potentials, and there is no other relativity, no spin–orbit coupling and no counterpoise correction. The second continuum is C-PCM, with 1.2 times the van der Waals radii (1.32 Å for H, and at least 2.4 Å for metals) and no surface tensions. The values in a vacuum are on the same structures. There most ions with two or more negative charges don't bind their last electrons, which only the basis holds in. CCSD(T) is a composite estimate of its basis limit in a vacuum, with ωB97M-V's solvation energy added: Hartree–Fock in quadruple zeta, MP2's correlation extrapolated from triple and quadruple zeta (both by PySCF), and Psi4's DLPNO-CCSD(T) less its local MP2 in triple zeta, with its normal cut-offs, but for a tight one on pairs and looser ones on triples. The bases are jun-cc-pV(n+d)Z for H, B to F and Al to Cl, cc-pwCVnZ for the d block, and aug-cc-pwCVnZ less its highest diffuse shell for the heavier p block, with core potentials from Cu on. The d block's outer cores and the heavier p block's d shells are correlated, and other cores are frozen. On 14 small reactions of ours, the local approximation was 0.014 eV (0.6% of their mean size) from canonical CCSD(T) on average, and at most 0.04 eV (3%), and bound every complex a little too weakly. ωB97M-V was repeated in def2-QZVPPD, as a check of the basis. Psi4 repeated ωB97M-V as a second code, with PCMSolver's IEF-PCM on the same spheres, in the median of five tilings. It began from PySCF's orbitals in a small basis, and took from PySCF SMD's surface tensions and any core potentials' integrals.", "charges_and_bond_orders": "Charges, Wiberg's bond orders (both in intrinsic atomic orbitals) and frontier levels are ωB97M-V's in SMD. Atoms are numbered by their lines in that point's own structure, and angles are in degrees.", "free_energies": "A free energy adds to each method's energy the zero-point and thermal terms of a rigid rotor and harmonic oscillator, with Grimme's free-rotor entropy for soft modes, at 1 mol/L. Each state is the lowest arrangement that was found for it, with no symmetry number or entropy of conformers, so values are for one bond. Changes of conformer and of hydrogen bonds, the moves of protons away from an intermediate's centre or within the reactants' and products' complexes, and a metal's uptake of water are all taken to be fast.", "barriers_and_rates": "The barrier is the largest rise in free energy along the path, from the separate reactants, their complex, or any intermediate that is reached before that rise's top. B3LYP-D4, with estimated thermal terms, judges which minima off the path are so reached. But where such a minimum seemed deep enough to raise the barrier, and its way in lay within about 30 kJ/mol of that top, ωB97M-V at 25 °C settles it for all methods. Every method's barrier is along the path that is lowest by ωB97M-V, which needn't be its own lowest. Rates are Eyring's, with no tunnelling or recrossing. The continuum is that of pure water at 25 °C at every temperature, which is a rough stand-in for a hot or concentrated bath, and its own entropy is counted in the energy. Bringing molecules together costs a gas's entropy here, so a barrier from the separate reactants probably grows too fast with temperature, by roughly 15 kJ/mol in 100 K, and these rates give no reliable activation energy."}, "known_errors": "These calculations missed their check against measurements, in every method. On 31 measured rates of molecules in water, ωB97M-V's barriers are 13 kJ/mol (17%) off on average, which is over a hundredfold in rate. It orders 49 of 53 clearly different pairs of molecules' rates rightly, but its differences are about as far off as the measured ones are large. Against 19 etch rates of Si, Ge and their compounds, each taken as one site's barrier, it's 27 kJ/mol (30%) off, and orders only 16 of 21 clear pairs rightly, so it doesn't predict selectivities. Its 22 activation energies are 30 kJ/mol (51%) too low on average. No molecule tested an oxidation, fluoride's attack on Si, or any bond of Si or Ge but Si–O, and nothing tested HfO₂, ZrO₂, a low-k film or any III–V compound but AlN. For Si–N bonds, ωB97M-V's barriers are 38 kJ/mol (40%) too low on average against six etch rates of silicon nitride, and they wrongly make it faster than silica in dilute HF. Water's own path also runs in such a bath, so a barrier above water's doesn't mean that this etchant slows the step. In our own tests, three new searches in place of the one, with an earlier and less thorough way of following them up, moved 102 barriers by 4 kJ/mol (6%) on average, 13 of them by over 10, and by at most 26. Converging and vibrating the structures again in a triple-zeta basis on every atom moved 21 smaller cases' barriers by 1.2 kJ/mol (1.4%) on average, and by at most 4. The forces leave out the grid's response. Adding it, on a finer grid, moved 34 structures' free energies by 0.3 kJ/mol on average (0.4% of a typical barrier), and by at most 3.", "separate_reactants": {"about": "The zero of every level is the cluster alone at 1 mol/L, and the etchant together with its waters at 1 mol/L, each in the continuum.", "cluster": {"centre": "Si2", "centre's_charge": 1.91, "centre's_neighbours": [{"atoms": "Si2–N5", "group": "NH(Si), which leaves", "length_ang": 1.702, "bond_order": 0.78, "charge": -1.22, "hydrogen_bonds_accepted": 0}, {"atoms": "Si2–O1", "group": "OH", "length_ang": 1.643, "bond_order": 0.74, "charge": -0.91, "hydrogen_bonds_accepted": 0, "angle_from_the_leaving_atom": 114}, {"atoms": "Si2–O3", "group": "OH", "length_ang": 1.643, "bond_order": 0.74, "charge": -0.91, "hydrogen_bonds_accepted": 0, "angle_from_the_leaving_atom": 103}, {"atoms": "Si2–O4", "group": "OH", "length_ang": 1.643, "bond_order": 0.74, "charge": -0.91, "hydrogen_bonds_accepted": 0, "angle_from_the_leaving_atom": 115}], "highest_filled_eV": -9.897, "lowest_empty_eV": 0.642}, "etchant_with_its_waters": {"molecules": "OH⁻ + 2 H₂O", "highest_filled_eV": -9.597}}, "mechanism": "associative: the centre takes a new group, and the bond breaks afterwards", "lowest_path_found": [{"point": "the reactants' complex", "molecules": "Si₂H₆NO₃⁻ + 3 H₂O", "free_energy_at_25_C_kJ_per_mol": {"ωB97M-V": -19.3, "PBE0-D3(BJ)": -21.7, "r²SCAN-D4": -23.5, "LC-ωPBE-D3(BJ)": -16.0, "CCSD(T)": -20.5, "ωB97M-V in C-PCM": -25.2}, "energy_without_thermal_terms_by_ωB97M-V_kJ_per_mol": -82.2, "centre": "Si2", "centre's_charge": 1.84, "centre's_neighbours": [{"atoms": "Si2–N5", "group": "NH(Si), which leaves", "length_ang": 1.734, "bond_order": 0.71, "charge": -1.22, "hydrogen_bonds_accepted": 0}, {"atoms": "Si2–O1", "group": "OH", "length_ang": 1.659, "bond_order": 0.72, "charge": -0.95, "hydrogen_bonds_accepted": 0, "angle_from_the_leaving_atom": 111}, {"atoms": "Si2–O3", "group": "O", "length_ang": 1.592, "bond_order": 0.93, "charge": -1.09, "hydrogen_bonds_accepted": 2, "angle_from_the_leaving_atom": 108}, {"atoms": "Si2–O4", "group": "OH", "length_ang": 1.669, "bond_order": 0.7, "charge": -0.93, "hydrogen_bonds_accepted": 0, "angle_from_the_leaving_atom": 109}]}, {"point": "saddle 1", "what": "Between the two ends of its descents, Si2–O7 forms.", "unstable_mode_per_cm": "181i", "that_mode_mostly_changes": ["Si2–O7"], "free_energy_at_25_C_kJ_per_mol": {"ωB97M-V": 30.7, "PBE0-D3(BJ)": 34.6, "r²SCAN-D4": 27.6, "LC-ωPBE-D3(BJ)": 37.1, "CCSD(T)": 34.1, "ωB97M-V in C-PCM": 21.5}, "energy_without_thermal_terms_by_ωB97M-V_kJ_per_mol": -32.6, "centre": "Si2", "centre's_charge": 1.85, "centre's_neighbours": [{"atoms": "Si2–N5", "group": "NH(Si), which leaves", "length_ang": 1.722, "bond_order": 0.75, "charge": -1.2, "hydrogen_bonds_accepted": 0}, {"atoms": "Si2–O1", "group": "OH", "length_ang": 1.688, "bond_order": 0.65, "charge": -0.94, "hydrogen_bonds_accepted": 0, "angle_from_the_leaving_atom": 101}, {"atoms": "Si2–O3", "group": "OH", "length_ang": 1.653, "bond_order": 0.74, "charge": -0.93, "hydrogen_bonds_accepted": 0, "angle_from_the_leaving_atom": 117}, {"atoms": "Si2–O4", "group": "OH", "length_ang": 1.661, "bond_order": 0.72, "charge": -0.93, "hydrogen_bonds_accepted": 0, "angle_from_the_leaving_atom": 119}, {"atoms": "Si2–O7", "group": "OH", "length_ang": 2.418, "bond_order": 0.2, "charge": -0.92, "hydrogen_bonds_accepted": 2, "angle_from_the_leaving_atom": 83}], "other_imaginary_modes_counted_as_real_per_cm": ["20i"]}, {"point": "intermediate 1", "what": "an adduct", "molecules": "Si₂H₈NO₄⁻ + 2 H₂O", "free_energy_at_25_C_kJ_per_mol": {"ωB97M-V": 0.9, "PBE0-D3(BJ)": 7.7, "r²SCAN-D4": 2.4, "LC-ωPBE-D3(BJ)": 7.2, "CCSD(T)": 1.0, "ωB97M-V in C-PCM": -6.3}, "energy_without_thermal_terms_by_ωB97M-V_kJ_per_mol": -76.5, "centre": "Si2", "centre's_charge": 1.82, "centre's_neighbours": [{"atoms": "Si2–N5", "group": "NH(Si), which leaves", "length_ang": 1.745, "bond_order": 0.72, "charge": -1.19, "hydrogen_bonds_accepted": 0}, {"atoms": "Si2–O1", "group": "OH", "length_ang": 1.705, "bond_order": 0.67, "charge": -0.93, "hydrogen_bonds_accepted": 0, "angle_from_the_leaving_atom": 122}, {"atoms": "Si2–O3", "group": "OH", "length_ang": 1.78, "bond_order": 0.54, "charge": -0.95, "hydrogen_bonds_accepted": 0, "angle_from_the_leaving_atom": 91}, {"atoms": "Si2–O4", "group": "OH", "length_ang": 1.713, "bond_order": 0.63, "charge": -0.9, "hydrogen_bonds_accepted": 1, "angle_from_the_leaving_atom": 121}, {"atoms": "Si2–O7", "group": "OH", "length_ang": 1.795, "bond_order": 0.53, "charge": -0.91, "hydrogen_bonds_accepted": 1, "angle_from_the_leaving_atom": 90}]}, {"point": "saddle 2", "what": "Between the two ends of its descents, H18 moves from O8 to N5.", "unstable_mode_per_cm": "1029i", "that_mode_mostly_changes": ["O8–H18", "N5–H18"], "free_energy_at_25_C_kJ_per_mol": {"ωB97M-V": 34.1, "PBE0-D3(BJ)": 32.5, "r²SCAN-D4": 24.9, "LC-ωPBE-D3(BJ)": 35.2, "CCSD(T)": 36.4, "ωB97M-V in C-PCM": 28.5}, "energy_without_thermal_terms_by_ωB97M-V_kJ_per_mol": -30.8, "centre": "Si2", "centre's_charge": 1.83, "centre's_neighbours": [{"atoms": "Si2–N5", "group": "NH₂(Si), which leaves", "length_ang": 1.94, "bond_order": 0.47, "charge": -1.06, "hydrogen_bonds_accepted": 0}, {"atoms": "Si2–O1", "group": "OH", "length_ang": 1.694, "bond_order": 0.67, "charge": -0.94, "hydrogen_bonds_accepted": 0, "angle_from_the_leaving_atom": 87}, {"atoms": "Si2–O3", "group": "OH", "length_ang": 1.684, "bond_order": 0.7, "charge": -0.95, "hydrogen_bonds_accepted": 0, "angle_from_the_leaving_atom": 91}, {"atoms": "Si2–O4", "group": "OH", "length_ang": 1.695, "bond_order": 0.66, "charge": -0.92, "hydrogen_bonds_accepted": 0, "angle_from_the_leaving_atom": 86}, {"atoms": "Si2–O7", "group": "OH", "length_ang": 1.762, "bond_order": 0.59, "charge": -0.97, "hydrogen_bonds_accepted": 0, "angle_from_the_leaving_atom": 176}], "other_changing_bonds": [{"atoms": "N5–H18", "length_ang": 1.27, "bond_order": 0.45}, {"atoms": "O8–H18", "length_ang": 1.244, "bond_order": 0.4}]}, {"point": "intermediate 2", "what": "an adduct", "molecules": "Si₂H₉NO₄ + OH⁻ + H₂O", "free_energy_at_25_C_kJ_per_mol": {"ωB97M-V": 30.0, "PBE0-D3(BJ)": 33.9, "r²SCAN-D4": 26.7, "LC-ωPBE-D3(BJ)": 34.5, "CCSD(T)": 33.3, "ωB97M-V in C-PCM": 25.4}, "energy_without_thermal_terms_by_ωB97M-V_kJ_per_mol": -46.7, "centre": "Si2", "centre's_charge": 1.85, "centre's_neighbours": [{"atoms": "Si2–N5", "group": "NH₂(Si), which leaves", "length_ang": 2.069, "bond_order": 0.36, "charge": -0.96, "hydrogen_bonds_accepted": 0}, {"atoms": "Si2–O1", "group": "OH", "length_ang": 1.655, "bond_order": 0.75, "charge": -0.97, "hydrogen_bonds_accepted": 0, "angle_from_the_leaving_atom": 89}, {"atoms": "Si2–O3", "group": "OH", "length_ang": 1.693, "bond_order": 0.65, "charge": -0.89, "hydrogen_bonds_accepted": 1, "angle_from_the_leaving_atom": 84}, {"atoms": "Si2–O4", "group": "OH", "length_ang": 1.733, "bond_order": 0.62, "charge": -0.96, "hydrogen_bonds_accepted": 0, "angle_from_the_leaving_atom": 174}, {"atoms": "Si2–O7", "group": "OH", "length_ang": 1.681, "bond_order": 0.69, "charge": -0.93, "hydrogen_bonds_accepted": 0, "angle_from_the_leaving_atom": 83}]}, {"point": "saddle 3", "what": "Between the two ends of its descents, Si2–N5 breaks and H20 moves from O4 to O9.", "unstable_mode_per_cm": "781i", "that_mode_mostly_changes": ["O4–H20", "O9–H20"], "free_energy_at_25_C_kJ_per_mol": {"ωB97M-V": 24.4, "PBE0-D3(BJ)": 27.3, "r²SCAN-D4": 18.1, "LC-ωPBE-D3(BJ)": 28.2, "CCSD(T)": 30.0, "ωB97M-V in C-PCM": 21.7}, "energy_without_thermal_terms_by_ωB97M-V_kJ_per_mol": -35.4, "note": "By ωB97M-V, with the thermal terms, it lies under a neighbouring minimum, and so is no barrier from that side.", "centre": "Si2", "centre's_charge": 1.83, "centre's_neighbours": [{"atoms": "Si2–N5", "group": "NH₂(Si), which leaves", "length_ang": 2.156, "bond_order": 0.29, "charge": -0.95, "hydrogen_bonds_accepted": 0}, {"atoms": "Si2–O1", "group": "OH", "length_ang": 1.691, "bond_order": 0.67, "charge": -0.94, "hydrogen_bonds_accepted": 0, "angle_from_the_leaving_atom": 82}, {"atoms": "Si2–O3", "group": "OH", "length_ang": 1.69, "bond_order": 0.66, "charge": -0.94, "hydrogen_bonds_accepted": 0, "angle_from_the_leaving_atom": 82}, {"atoms": "Si2–O4", "group": "O", "length_ang": 1.623, "bond_order": 0.85, "charge": -1.06, "hydrogen_bonds_accepted": 1, "angle_from_the_leaving_atom": 86}, {"atoms": "Si2–O7", "group": "OH", "length_ang": 1.74, "bond_order": 0.62, "charge": -0.98, "hydrogen_bonds_accepted": 0, "angle_from_the_leaving_atom": 175}], "other_changing_bonds": [{"atoms": "O4–H20", "length_ang": 1.234, "bond_order": 0.4}, {"atoms": "O9–H20", "length_ang": 1.191, "bond_order": 0.45}]}, {"point": "the products' complex", "molecules": "SiH₃O₄⁻ + SiH₅N + 2 H₂O", "free_energy_at_25_C_kJ_per_mol": {"ωB97M-V": -45.3, "PBE0-D3(BJ)": -45.5, "r²SCAN-D4": -50.5, "LC-ωPBE-D3(BJ)": -40.3, "CCSD(T)": -45.7, "ωB97M-V in C-PCM": -47.7}, "energy_without_thermal_terms_by_ωB97M-V_kJ_per_mol": -107.1, "centre": "Si2", "centre's_charge": 1.87, "centre's_neighbours": [{"atoms": "Si2–N5", "group": "NH₂(Si), which leaves", "length_ang": 3.702, "bond_order": 0, "charge": -1.01, "hydrogen_bonds_accepted": 1}, {"atoms": "Si2–O1", "group": "OH", "length_ang": 1.65, "bond_order": 0.72, "charge": -0.96, "hydrogen_bonds_accepted": 0}, {"atoms": "Si2–O3", "group": "OH", "length_ang": 1.667, "bond_order": 0.69, "charge": -0.93, "hydrogen_bonds_accepted": 0}, {"atoms": "Si2–O4", "group": "O", "length_ang": 1.583, "bond_order": 0.97, "charge": -1.1, "hydrogen_bonds_accepted": 2}, {"atoms": "Si2–O7", "group": "OH", "length_ang": 1.672, "bond_order": 0.68, "charge": -0.94, "hydrogen_bonds_accepted": 0}]}], "barrier": {"at_25_C_kJ_per_mol": {"ωB97M-V": 53.4, "PBE0-D3(BJ)": 56.3, "r²SCAN-D4": 51.1, "LC-ωPBE-D3(BJ)": 53.1, "CCSD(T)": 56.9, "ωB97M-V in C-PCM": 53.7}, "range_over_the_methods_kJ_per_mol": 5.8, "that_range_as_percent_of_ωB97M-V's_barrier": 11, "by_ωB97M-V_it_runs": "from the reactants' complex to saddle 2", "its_parts_by_ωB97M-V_kJ_per_mol": {"energy_in_a_vacuum": 40.3, "the_continuum": 11.1, "zero_point_energy": -4.5, "thermal_enthalpy": -5.1, "minus_T_times_entropy": 11.7}, "the_same_rise_by_the_structures'_B3LYP-D4_kJ_per_mol": 73.2, "the_same_rise_in_repeats_kJ_per_mol": {"ωB97M-V/def2-QZVPPD": 56.6, "ωB97M-V by Psi4": 53.4}}, "rates": [{"celsius": 25, "barrier_by_ωB97M-V_kJ_per_mol": 53.4, "log10_of_the_rate_per_second_with_1_mol_per_L_of_etchant": {"ωB97M-V": 3.4, "PBE0-D3(BJ)": 2.9, "r²SCAN-D4": 3.8, "LC-ωPBE-D3(BJ)": 3.5, "CCSD(T)": 2.8, "ωB97M-V in C-PCM": 3.4}, "log10_of_the_dilute_rate_constant_from_the_separate_reactants_by_ωB97M-V_L_per_mol_s": 6.8}, {"celsius": 80, "barrier_by_ωB97M-V_kJ_per_mol": 55.1, "log10_of_the_rate_per_second_with_1_mol_per_L_of_etchant": {"ωB97M-V": 4.7, "PBE0-D3(BJ)": 4.4, "r²SCAN-D4": 5.2, "LC-ωPBE-D3(BJ)": 4.9, "CCSD(T)": 4.2, "ωB97M-V in C-PCM": 4.7}}], "another_path": {"mechanism": "associative: the centre takes a new group, and the bond breaks afterwards", "points": ["the reactants' complex", "saddle 1", "intermediate 1", {"point": "saddle 4", "what": "Between the two ends of its descents, Si2–N5 breaks, H18 moves from O7 to N5 and H20 moves from O9 to O7.", "unstable_mode_per_cm": "949i", "that_mode_mostly_changes": ["O7–H18", "N5–H18"], "free_energy_at_25_C_kJ_per_mol": {"ωB97M-V": 40.8, "PBE0-D3(BJ)": 39.3, "r²SCAN-D4": 30.7, "LC-ωPBE-D3(BJ)": 42.2, "CCSD(T)": 42.9, "ωB97M-V in C-PCM": 35.6}, "energy_without_thermal_terms_by_ωB97M-V_kJ_per_mol": -24.9, "centre": "Si2", "centre's_charge": 1.83, "centre's_neighbours": [{"atoms": "Si2–N5", "group": "NH₂(Si), which leaves", "length_ang": 1.951, "bond_order": 0.47, "charge": -1.04, "hydrogen_bonds_accepted": 0}, {"atoms": "Si2–O1", "group": "OH", "length_ang": 1.691, "bond_order": 0.68, "charge": -0.93, "hydrogen_bonds_accepted": 0, "angle_from_the_leaving_atom": 87}, {"atoms": "Si2–O3", "group": "OH", "length_ang": 1.692, "bond_order": 0.66, "charge": -0.92, "hydrogen_bonds_accepted": 0, "angle_from_the_leaving_atom": 86}, {"atoms": "Si2–O4", "group": "OH", "length_ang": 1.756, "bond_order": 0.6, "charge": -0.96, "hydrogen_bonds_accepted": 0, "angle_from_the_leaving_atom": 176}, {"atoms": "Si2–O9", "group": "OH", "length_ang": 1.688, "bond_order": 0.68, "charge": -0.91, "hydrogen_bonds_accepted": 1, "angle_from_the_leaving_atom": 90}], "other_changing_bonds": [{"atoms": "N5–H18", "length_ang": 1.233, "bond_order": 0.49}, {"atoms": "O7–H18", "length_ang": 1.289, "bond_order": 0.37}]}, "the products' complex"], "barrier_at_25_C_kJ_per_mol": {"ωB97M-V": 60.2, "PBE0-D3(BJ)": 61.0, "r²SCAN-D4": 54.2, "LC-ωPBE-D3(BJ)": 58.2, "CCSD(T)": 63.5, "ωB97M-V in C-PCM": 60.8}}, "net_reaction": {"about": "That bond's reaction with the neutral reagent, between separate molecules in the continuum with no explicit water, each at 1 mol/L but for water, which is pure. Against eight measured equilibria, ωB97M-V's net reactions are 28 kJ/mol (109%) too favourable for the four in which HF replaces a borate's OH, and 6 (47%) off on average for the rest.", "smiles": "O + O[Si](O)(O)N[SiH3] >> N[SiH3] + O[Si](O)(O)O", "free_energy_at_25_C_kJ_per_mol": {"ωB97M-V": -37.4, "PBE0-D3(BJ)": -35.2, "r²SCAN-D4": -40.4, "LC-ωPBE-D3(BJ)": -33.6, "CCSD(T)": -36.3, "ωB97M-V in C-PCM": -41.5}, "energy_without_thermal_terms_by_ωB97M-V_kJ_per_mol": -22.4}, "starts_in_the_search": 9705, "doubts": ["Some of these results are doubtful; see the notes after them."], "series": ["Si–NHSiH₃, with NH₂ or OH on the centre, in which what changes is the number of OH groups on the centre", "Si–NHSiH₃, with OH or F on the centre, in which what changes is the number of F groups on the centre", "Si(OH)–NHSiH₃, with OH or NHSiH₃ on the centre, in which what changes is the number of NHSiH₃ groups on the centre", "Si(OH)₃ bound to N, in which what changes is the group that leaves", "Si(OH)₃ bound to SiH₃ through a bridge, in which what changes is the bridge", "Si(OH)₃–NHSiH₃ with each etchant"], "structures_ang": {"the separate cluster": ["O 0.000 -0.064 -2.437", "Si -0.489 0.270 -0.905", "O 0.130 1.678 -0.326", "O -2.114 0.338 -1.137", "N 0.019 -0.865 0.258", "Si 0.918 -0.615 1.723", "H 0.947 -0.204 -2.588", "H -0.049 2.507 -0.793", "H -2.675 0.465 -0.358", "H -0.240 -1.836 0.075", "H 2.266 -0.049 1.460", "H 1.068 -1.937 2.377", "H 0.219 0.311 2.650"], "the reactants' complex": ["O -1.593 1.106 -1.463", "Si -1.065 0.854 0.089", "O 0.490 1.119 0.308", "O -2.079 1.911 0.888", "N -1.412 -0.767 0.596", "Si -0.271 -1.953 1.108", "O 1.501 1.320 2.725", "O 2.126 0.258 -1.514", "O 0.066 -0.242 -3.223", "H -1.079 0.616 -2.147", "H 1.104 1.229 1.803", "H -2.026 1.893 1.854", "H -2.381 -1.081 0.535", "H -1.010 -3.213 1.384", "H 0.455 -1.563 2.347", "H 0.768 -2.241 0.083", "H 1.445 0.429 3.100", "H 1.517 0.621 -0.783", "H 2.657 1.013 -1.807", "H -0.095 -1.198 -3.213", "H 0.882 -0.113 -2.670"], "saddle 1": ["O 0.323 -1.585 2.062", "Si 0.220 -0.693 0.634", "O 1.468 0.369 0.854", "O 0.502 -1.977 -0.382", "N -1.378 -0.062 0.762", "Si -2.550 -0.432 1.974", "O 0.142 0.371 -1.537", "O 2.219 -0.259 -3.021", "O 1.101 2.610 -0.809", "H 0.497 -1.072 2.863", "H 1.464 1.186 0.311", "H 0.465 -1.656 -1.298", "H -1.684 0.563 0.019", "H -2.915 -1.874 2.017", "H -2.104 -0.061 3.344", "H -3.777 0.345 1.660", "H -0.721 0.330 -1.973", "H 2.825 -0.682 -2.396", "H 1.406 -0.023 -2.468", "H 1.846 2.815 -1.393", "H 0.650 1.786 -1.223"], "intermediate 1": ["O -2.314 -0.289 1.450", "Si -0.971 -0.366 0.402", "O -0.743 -2.075 0.842", "O -1.250 -0.847 -1.218", "N 0.639 0.020 0.952", "Si 1.793 -1.108 1.540", "O -1.194 1.344 -0.099", "O 0.551 0.260 -3.021", "O 0.719 2.622 -1.457", "H -2.675 0.606 1.518", "H -1.056 -2.283 1.732", "H -1.260 -1.812 -1.297", "H 0.960 0.981 0.855", "H 3.026 -0.328 1.862", "H 2.204 -2.156 0.566", "H 1.400 -1.806 2.794", "H -1.988 1.481 -0.634", "H -0.097 -0.169 -2.415", "H 0.732 1.116 -2.577", "H 1.507 2.644 -0.894", "H 0.019 2.168 -0.904"], "saddle 2": ["O -1.217 2.174 -1.092", "Si 0.193 1.308 -0.725", "O 1.139 1.700 0.611", "O 0.610 -0.088 -1.593", "N -0.926 0.143 0.349", "Si -1.720 -1.222 -0.413", "O 1.112 2.388 -1.770", "O 0.631 -0.489 2.208", "O 1.851 -2.648 1.229", "H -1.028 2.941 -1.652", "H 1.045 1.081 1.368", "H 1.163 0.101 -2.364", "H -1.626 0.729 0.814", "H -2.880 -1.617 0.433", "H -0.799 -2.380 -0.482", "H -2.244 -0.923 -1.768", "H 2.064 2.358 -1.602", "H -0.201 -0.252 1.315", "H 0.142 -0.560 3.041", "H 1.381 -1.859 1.629", "H 1.309 -2.885 0.462"], "intermediate 2": ["O 0.644 1.472 1.169", "Si -0.756 0.622 0.934", "O -1.303 0.498 -0.663", "O -1.829 1.897 1.409", "N 0.379 -1.033 0.429", "Si -0.358 -2.255 -0.633", "O -1.382 -0.415 2.100", "O 0.899 1.105 -2.455", "O 2.482 0.566 -0.411", "H 1.455 1.166 0.634", "H -2.037 1.099 -0.858", "H -1.557 2.770 1.096", "H 0.657 -1.454 1.321", "H -1.783 -2.436 -0.290", "H -0.188 -1.839 -2.039", "H 0.347 -3.545 -0.422", "H -2.051 0.018 2.650", "H 0.072 0.913 -1.972", "H 1.603 0.929 -1.761", "H 3.437 0.574 -0.257", "H 1.269 -0.654 0.022"], "saddle 3": ["O -0.442 -1.704 -1.708", "Si 0.418 -0.995 -0.436", "O 2.071 -1.346 -0.451", "O -0.157 0.319 0.325", "N 1.006 0.368 -2.000", "Si 1.670 1.898 -1.391", "O 0.010 -2.215 0.735", "O -3.735 0.715 2.356", "O -1.248 -0.225 2.419", "H -0.930 -2.482 -1.402", "H 2.289 -2.002 0.227", "H 0.156 0.532 -2.547", "H 1.650 -0.121 -2.629", "H 2.500 1.661 -0.194", "H 0.557 2.828 -1.113", "H 2.534 2.496 -2.443", "H -0.449 -1.820 1.500", "H -3.702 1.506 1.798", "H -2.787 0.389 2.393", "H -0.700 0.087 1.409", "H -0.711 0.110 3.152"], "the products' complex": ["O 0.047 1.395 -1.592", "Si 0.559 -0.152 -1.848", "O 0.687 -0.154 -3.510", "O -0.353 -1.293 -1.239", "N -0.893 1.697 1.012", "Si 0.325 1.309 2.190", "O 2.097 -0.329 -1.217", "O 0.534 -2.876 0.674", "O -2.493 -0.754 0.198", "H -0.265 1.580 -0.663", "H 0.982 -0.985 -3.910", "H -1.679 -0.960 -0.359", "H -1.337 2.613 1.106", "H 0.846 -0.040 1.868", "H -0.157 1.296 3.600", "H 1.413 2.312 2.090", "H 2.751 0.325 -1.505", "H 0.820 -2.281 1.383", "H 0.224 -2.259 -0.058", "H -1.620 0.980 0.883", "H -2.488 -1.424 0.898"], "saddle 4": ["O -0.745 1.118 1.943", "Si 0.195 0.216 0.865", "O 0.058 -1.468 0.776", "O 1.506 0.185 2.032", "N -1.340 0.273 -0.339", "Si -2.557 -0.991 -0.244", "O -0.195 0.495 -2.563", "O 3.776 0.258 -0.260", "O 1.157 0.962 -0.305", "H -0.253 1.338 2.748", "H 0.668 -1.928 1.370", "H 2.366 -0.034 1.647", "H -1.789 1.186 -0.217", "H -2.122 -2.178 -1.012", "H -3.806 -0.474 -0.869", "H -2.887 -1.382 1.148", "H -0.574 1.257 -3.024", "H -0.877 0.346 -1.480", "H 3.811 -0.631 -0.645", "H 0.783 0.923 -1.228", "H 2.825 0.528 -0.344"]}, "notes_on_the_results": {"doubts": ["For saddle 4: Psi4's energy in water changes by 0.03 eV on another tiling of its cavity."]}, "run_times": ["search by a learned potential (OrbMol-v2) plus a model of solvation, 3 runs (8 to 21 atoms): 157 to 1,493 s each on 16 vCPUs (AMD EPYC).", "convergence of saddles, with the descents to their ends, by B3LYP-D4 in C-PCM water, in PySCF, 6 runs (21 atoms): 361 to 672 s each on 8 vCPUs (AMD EPYC).", "relaxation of the lowest candidates by B3LYP-D4 in C-PCM water, in PySCF, 4 runs (21 atoms): 183 to 257 s each on 8 vCPUs (AMD EPYC, Intel Xeon).", "vibrations by B3LYP-D4 in C-PCM water, in PySCF, 8 runs (21 atoms): 292 to 591 s each on 16 vCPUs (AMD EPYC, Intel Xeon).", "def2-TZVPD single points in PySCF, in four functionals in SMD water, and in ωB97M-V also in C-PCM and a vacuum, 15 runs (3 to 21 atoms): 18 to 543 s each on 4 vCPUs (AMD EPYC, Intel Xeon).", "relaxation of the lowest candidates by B3LYP-D4 in C-PCM water, in PySCF, 5 runs (3 to 13 atoms): 17 to 172 s each on 4 vCPUs (AMD EPYC).", "vibrations by B3LYP-D4 in C-PCM water, in PySCF, 5 runs (3 to 13 atoms): 7 to 272 s each on 4 vCPUs (AMD EPYC).", "search by a learned potential (OrbMol-v2) plus a model of solvation, 3 runs (3 to 9 atoms): 10 to 208 s each on 4 vCPUs (AMD EPYC).", "ωB97M-V/def2-QZVPPD single point in SMD water, in PySCF, 8 runs (21 atoms): 216 to 308 s each on 8 vCPUs (AMD EPYC, Intel Xeon).", "ωB97M-V/def2-QZVPPD single point in SMD water, in PySCF, 2 runs (8 to 13 atoms): 36 to 93 s each on 4 vCPUs (AMD EPYC)."]}